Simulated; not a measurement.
{"formula": "AmNi2GeP", "space_group": "I4mm", "property": "electric field gradients and quadrupole couplings", "method": {"name": "r²SCAN", "program": "our DFT code", "known_error": "In our tests on 74 crystals, none a known magnet or with a U, 83 quadrupole couplings lay typically 10% from the measured ones, but small ones can be far off, and in four salts with nearly degenerate d orbitals Fe's Mössbauer splittings were mostly 1.6 to 3 times too large."}, "notes": ["The gradients are for atoms at rest. Vzz is the tensor's principal value of largest size. A coupling is the size of eQVzz/h, for the isotope's tabulated quadrupole moment Q (Stone, IAEA, INDC(NDS)-0833, 2021).", "Spin–orbit coupling is left out, which can move the gradients at and beside Am. In our tests it moved some heavy elements' by next to nothing, and Bi's in Bi₂Se₃ by over half.", "The gradient at Ni is less sure than the known error says. In our repeats of gradients over 0.3 × 10²¹ V/m² that passed our other checks, our DFT code's and VASP's sizes differed by over a quarter at 17 of 48 sites of Ni and 12 of 44 of Ir, against 4% of all others.", "The gradients are those of the magnetic state, whose order, uneven filling of the orbitals or slight distortion can give a site a gradient or an asymmetry that the structure's symmetry forbids. Where it makes a site's atoms differ, the largest is given. An NQR line leaves out the hyperfine field of that order, which would split it.", "The remaining notes are on the crystal's structure and ground state.", "Nearly all the compounds of Am from which the hull is built are copies of like elements' compounds, so a missing competing phase is likelier than usual.", "A partly filled 5f shell has several states in r²SCAN, and a calculation can end in one that is up to 0.1 eV per atom above the lowest, with another gap and another ranking of the magnetic orders. In our tests, r²SCAN's volumes for metals with moments on americium ran from 4 to 15% too large. In our tests against measurement, r²SCAN bound trivalent americium too weakly, by about 0.8 eV for each Am atom, and tetravalent by 0.4. So it can make americium divalent where it really isn't.", "The ground state's moments on americium are the spins alone, without the orbital moments that spin–orbit coupling brings. In trivalent americium, the usual kind, the orbital moment cancels the spin, so americium may really have no moment.", "DFT can miss strong correlation in the 5f bands of americium, so the real states at the Fermi level may be quite different.", "r²SCAN can give a metal moments that are too large, or that the real one lacks, and can choose the wrong order."], "caution": "Some of these results are doubtful; see the notes after them.", "values": {"sites": {"Am": {"Vzz_1e21_V_per_m2": null}, "Ni": {"Vzz_1e21_V_per_m2": -1.12, "asymmetry": 0.88, "isotope": "61Ni", "quadrupole_coupling_size_MHz": 4.37, "highest_NQR_line_MHz": 2.45}, "Ge": {"Vzz_1e21_V_per_m2": 10.4, "asymmetry": 0.0, "Vzz_axis": "along c (towards a neighbouring P)", "isotope": "73Ge", "quadrupole_coupling_size_MHz": 49.5, "highest_NQR_line_MHz": 8.25}, "P": {"Vzz_1e21_V_per_m2": 5.9, "asymmetry": 0.0}}}, "structure": {"cell": {"a": 3.992, "c": 9.725}, "sites": [["Am", "2a", 0, 0, 0], ["Ni", "4b", 0, 0.5, 0.2403], ["Ge", "2a", 0, 0, 0.37], ["P", "2a", 0, 0, 0.6301]], "relaxed_in": "r²SCAN", "starting_structure": "a calculated one, made by putting other elements into a structure from the Materials Project or the Crystallography Open Database, with its cell estimated from like compounds, by learned potentials and a fit to DFT's volumes"}, "ground_state": {"method": "r²SCAN", "program": "our DFT code", "energy_above_hull_meV_per_atom": 0, "magnetic_order": "antiferromagnetic"}, "notes_on_the_results": {"notes": ["In 10²¹ V/m², Vzz comes out as −1.71 (asymmetry 0.00) at Am. That isn't given as a value, since the f shell may be partly filled, and this calculation can't be relied on for which of its orbitals are filled.", "By Löwdin's projections, Ge's p orbital along the axis of Vzz holds 0.86 electrons, and the two across it 1.05 each on average. These counts move charge from anions to cations, so they compare only between sites with like neighbours, and to about 0.03 electron. In our tests an imbalance of under 0.2 electron followed the gradient poorly.", "At Ni and P, a coarser mesh of k-points may change the gradient by up to a quarter, or by 0.04 × 10²¹ V/m² where it is small.", "Where the asymmetry is near 1, Vzz's sign and axis say little."]}, "run_times": {"this_property": ["Our DFT code, r²SCAN single point with electric field gradients, 2 runs (10 atoms, spin-polarised): 32 s (1,210 k-points) and 42 s (2,560 k-points) on 16 vCPUs (AMD EPYC).", "Our DFT code, r²SCAN single point (10 atoms, 588 k-points, spin-polarised): 17 s on 16 vCPUs (AMD EPYC).", "Together these used 24 vCPU-minutes."]}}